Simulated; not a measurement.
{"formula": "InSe", "space_group": "I4/mmm", "property": "lattice thermal conductivity", "of": {"temperature_K": 300}, "method": {"name": "harmonic phonons by finite displacements in r²SCAN", "program": "Our DFT code for the forces and phonopy 4.13 for the interpolation, with our own scripts for the force constants and sums", "known_error": "In our tests of r²SCAN, 11 of 136 crystals with a measured structure had an imaginary mode, and in 7 crystals whose lowest mode was at 20i to 73i cm⁻¹, VASP's lay within 9 cm⁻¹ of it."}, "notes": ["The electrons are smeared by 0.15 eV, which weakens any anomaly that comes from the Fermi surface.", "In a metal an imaginary mode can depend on the functional: in our test on a compound without moments, one of about 70i cm⁻¹ in r²SCAN was a real 75 in PBEsol.", "The k-points can move a metal's low modes far: in our tests a denser mesh raised one by half in one metal, and made a large imaginary one real in another.", "Wavevectors q are in the reciprocal axes of the conventional cell."], "caution": "Some of these results are doubtful; see the notes after them.", "values": {"conductivity_W_per_m_K": null}, "structure": {"cell": {"a": 4.173, "c": 11.504}, "sites": [["In", "4e", 0, 0, 0.1228], ["Se", "4e", 0, 0, 0.3528]], "relaxed_in": "r²SCAN", "starting_structure": "a calculated one from the Materials Cloud three-dimensional crystals database, as copied in the data set Massive Atomic Diversity"}, "ground_state": {"method": "r²SCAN", "program": "our DFT code", "energy_above_hull_meV_per_atom": 76, "magnetic_order": "none"}, "notes_on_the_results": {"notes": ["No conductivity was calculated, since the Boltzmann equation needs every phonon to be real.", "The imaginary modes weren't calculated again with more k-points, although too few can make one where the bands are steep.", "There are imaginary modes at 3 of the 4 wavevectors that were calculated. The lowest calculated mode is 48i cm⁻¹ at the zone-boundary point q = (0, 0, 1). It has 91% of its kinetic energy on In, and moves the atoms mostly perpendicular to c. In moves furthest. So the crystal, as calculated, would distort at 0 K, unless zero-point motion prevents it. Heat can make such a structure stable, which harmonic phonons can't show.", "The remaining notes are on the crystal's structure and ground state.", "The crystal lies 76 meV per atom above another structure of this formula, one from the Materials Project in space group P6_3/mmc.", "The ground state's bands, in r²SCAN, touch or overlap only slightly, and that functional can close a real gap."]}, "run_times": {"this_property": ["Our DFT code, r²SCAN single point (4 atoms, 1,600 k-points): 19 s on 4 vCPUs (AMD EPYC).", "Our DFT code, r²SCAN single point, 12 runs: from 20 s (4 atoms, 1,600 k-points) to 49 s (8 atoms, 800 k-points) on 16 vCPUs (AMD EPYC), summing to 6.6 min.", "phonopy, phonon spectrum and thermal properties from given force constants (4 atoms): 1 s on 4 vCPUs (Intel Xeon).", "phonopy, phonon density of states from given force constants (4 atoms): 1 s on 4 vCPUs (Intel Xeon).", "Together these used 1.8 vCPU-hours."]}}